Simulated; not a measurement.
{"formula": "Sc3ZrSn2", "space_group": "P-4m2", "property": "electric field gradients and quadrupole couplings", "method": {"name": "r²SCAN", "program": "dft", "known_error": "In our tests on 74 crystals, none a known magnet or with a U, 83 quadrupole couplings lay typically 10% from the measured ones, but small ones can be far off, and in four salts with nearly degenerate d orbitals Fe's Mössbauer splittings were mostly 1.6 to 3 times too large."}, "notes": ["The gradients are for atoms at rest. Vzz is the tensor's principal value of largest size. A coupling is the size of eQVzz/h, for the isotope's tabulated quadrupole moment Q (Stone, IAEA, INDC(NDS)-0833, 2021). A site's number counts its element's sites in the structure's order.", "Spin–orbit coupling is left out, which can move the gradients at and beside Sn. In our tests it moved some heavy elements' by next to nothing, and Bi's in Bi₂Se₃ by over half.", "The remaining notes are on the crystal's structure and ground state.", "r²SCAN can give a metal moments that are too large, or that the real one lacks, and can choose the wrong order."], "caution": "Some of these results are doubtful; see the notes after them.", "structure": {"cell": {"a": 4.257, "c": 7.885}, "sites": [["Sc", "1a", 0, 0, 0], ["Sc", "2g", 0, 0.5, 0.3379], ["Zr", "1b", 0.5, 0.5, 0], ["Sn", "2g", 0, 0.5, 0.7186]], "relaxed_in": "r²SCAN", "starting_structure": "a calculated one from the Alexandria database"}, "values": {"sites": {"Sc1": {"Vzz_1e21_V_per_m2": -0.51, "asymmetry": 0.59, "Vzz_axis": "along c", "isotope": "45Sc", "quadrupole_coupling_size_MHz": 2.7, "highest_NQR_line_MHz": 0.558}, "Sc2": {"Vzz_1e21_V_per_m2": -2.36, "asymmetry": 0.13, "Vzz_axis": "along c (towards a neighbouring Sn)", "isotope": "45Sc", "quadrupole_coupling_size_MHz": 12.5, "highest_NQR_line_MHz": 2.68}, "Zr": {"Vzz_1e21_V_per_m2": -3.72, "asymmetry": 0.09, "isotope": "91Zr", "quadrupole_coupling_size_MHz": 15.8, "highest_NQR_line_MHz": 4.74}, "Sn": {"Vzz_1e21_V_per_m2": -1.86, "asymmetry": 0.47}}}, "ground_state": {"method": "r²SCAN", "program": "dft", "energy_above_hull_meV_per_atom": 28, "magnetic_order": "antiferromagnetic"}, "notes_on_the_results": {"notes": ["At Zr and Sn, a coarser mesh of k-points may change the gradient by up to a quarter, or by 0.04 × 10²¹ V/m² where it is small.", "The gradients are those of the magnetic state, whose order, uneven filling of the orbitals or slight distortion can give a site a gradient or an asymmetry that the structure's symmetry forbids. Where it makes a site's atoms differ, the largest is given. Vzz runs from −2.36 to −2.14 at Sc2 and from −1.86 to −1.68 at Sn. An NQR line leaves out the hyperfine field of that order, which would split it."]}, "run_times": {"this_property": ["r²SCAN single point with electric field gradients, 2 runs (12 atoms, spin-polarised): 42 s (360 k-points) and 87 s (660 k-points) on 16 vCPUs (AMD EPYC)."]}}